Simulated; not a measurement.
{"formula": "Y5BiTe5", "space_group": "C2/m", "property": "relaxed structure and formation energy", "method": {"name": "r²SCAN+rVV10", "program": "our DFT code"}, "notes": ["A learned potential took the relaxation's first steps, and DFT finished it. No distortion of lower symmetry was looked for, except any that an order of spins or orbitals brings, so the crystal may be unstable against one.", "The values with spin–orbit coupling rest on a further run, with no atom moved. All the others leave it out. In our tests on six compounds, our DFT code and VASP differed by 0.01 eV per atom on average in the coupling's effect on the formation energy.", "The hull is built from a list of measured and predicted phases of these elements, in the same method. Most of those were relaxed by a learned potential and then loosely by DFT, which in a few left the potential's cell as it was.", "In our tests the cohesive energies of 22 transition metals missed by 0.4 eV per atom on average, and a compound carries its elements' errors in proportion.", "Without spin–orbit coupling, which lowers free atoms of Tl, Pb, Bi and Po, the cohesive energy is too high.", "The states at the Fermi level are averaged over about 0.1 eV.", "A label such as Y1 counts that element's sites, in the structure's order.", "The formation energy is relative to hcp Y (ferromagnetic in r²SCAN+rVV10, unlike the real metal; the moments lower that metal by about 40 meV per Y atom), rhombohedral Bi and trigonal Te.", "Our list of phases has no other structure of this formula, so none was compared."], "values": {"formation_energy_eV_per_atom": -1.569, "energy_above_hull_meV_per_atom": 8, "cohesive_energy_eV_per_atom": 4.91, "band_gap_eV": 0.0, "states_at_fermi_level_per_eV_per_atom": 0.33, "unenhanced_sommerfeld_coefficient_mJ_per_K2_per_mol_of_atoms": 0.78, "density_g_per_cm3": 6.16, "volume_Å3_per_atom": 31.64, "magnetic_order": "none", "formation_energy_with_spin_orbit_eV_per_atom": -1.557, "band_gap_with_spin_orbit_eV": 0.0, "states_at_fermi_level_with_spin_orbit_per_eV_per_atom": 0.33, "dimensions_of_bonding": 3, "is_polar": false, "nearest_neighbours_Å": {"Y–Te": 3.02, "Y–Bi": 3.08}, "neighbours": {"Y1": "4 Te (2 at 3.07 and 2 at 3.08 Å) and 2 Bi at 3.08 Å", "Y2 and Y3": "5 Te at 3.02 to 3.13 Å and 1 Bi at 3.08 Å", "Bi": "6 Y at 3.08 Å [octahedron]", "Te1": "4 Y (2 at 3.02 and 2 at 3.03 Å)", "Te2 and Te3": "5 Y at 3.07 to 3.13 Å"}, "lowest_mixture_of_other_formulas": [{"formula": "Y5Te6", "space_group": "C2/m", "share_of_atoms": 0.4, "formation_energy_eV_per_atom": -1.663, "structure_is_from": "Alexandria"}, {"formula": "Y3Te4", "space_group": "C2/m", "share_of_atoms": 0.382, "formation_energy_eV_per_atom": -1.682, "structure_is_by_analogy": true}, {"formula": "Y6Bi5Te", "space_group": "C2/m", "share_of_atoms": 0.218, "formation_energy_eV_per_atom": -1.234, "structure_is_from": "Alexandria"}], "energy_above_that_mixture_meV_per_atom": 8}, "structure": {"cell": {"a": 13.718, "b": 6.167, "c": 8.665, "beta": 108.27}, "sites": [["Y", "2a", 0, 0, 0], ["Y", "4i", 0.3347, 0, 0.1717], ["Y", "4i", 0.3351, 0, 0.6639], ["Bi", "2b", 0, 0.5, 0], ["Te", "2d", 0, 0.5, 0.5], ["Te", "4i", 0.1629, 0, 0.3372], ["Te", "4i", 0.1663, 0, 0.83]], "relaxed_in": "r²SCAN+rVV10", "before_relaxation": {"source": "a calculated one from the Alexandria database", "space_group": "C2/m", "cell": {"a": 13.764, "b": 6.217, "c": 8.719, "beta": 108.32}, "sites": [["Y", "2a", 0, 0, 0], ["Y", "4i", 0.3335, 0, 0.1714], ["Y", "4i", 0.3346, 0, 0.6635], ["Bi", "2b", 0, 0.5, 0], ["Te", "2d", 0, 0.5, 0.5], ["Te", "4i", 0.1621, 0, 0.3373], ["Te", "4i", 0.1661, 0, 0.8297]]}}, "notes_on_the_results": {"notes": ["Through its 4 Te, Y1 shares edges with 2 Y, and corners with 12 Y (Y–Te–Y 90 to 179°). Through its 5 Te, Y2 shares edges with 6 Y, and corners with 7 Y (Y–Te–Y 90 to 180°). Through its 5 Te, Y3 shares edges with 5 Y, and corners with 9 Y (Y–Te–Y 90 to 180°). That count leaves out Bi.", "The relaxed crystal is itself among the listed phases, one from Alexandria.", "No lower state came from starting with parallel spins."], "on_the_method": {"known_error": "On compounds with a large volume per atom in our tests, it missed measured formation enthalpies by 0.06 eV per atom and volumes by 1.7% on average. Its competing phases and elements may have used any of our builds. Put on one zero, their energies agreed within 0.13 meV per atom in nine of ten, but about one magnetic run in fifty ended in another state."}}, "run_times": {"relaxation_and_ground_state": ["The learned potential PET-MAD, first guess at the structure, which DFT may not use (11 atoms): 11 s on 4 vCPUs (AMD EPYC).", "Our DFT code, r²SCAN+rVV10 single point, 2 runs (11 atoms): 12 s (30 k-points, spin-polarised) and 16 s (108 k-points, light settings) on 4 vCPUs (Intel Xeon 6975P-C).", "Our DFT code, r²SCAN+rVV10 single point, 2 runs (11 atoms, 108 k-points, spin-polarised, light settings): 6 to 12 s each on 16 vCPUs (AMD EPYC).", "Our DFT code, r²SCAN+rVV10 single point (11 atoms, 288 k-points): 3 s on one H100 GPU.", "Our DFT code, r²SCAN+rVV10 relaxation (11 atoms, 120 k-points, 5 steps): 24 s on 16 vCPUs (Intel Xeon).", "Our DFT code, r²SCAN+rVV10 single point with band energies (11 atoms, 162 k-points, bands at 199 k-points): 3 s on one H100 GPU.", "Our DFT code, r²SCAN+rVV10 single point with density of states (11 atoms, 75 k-points, 600-point k-mesh for the density of states): 14 s on 16 vCPUs (AMD EPYC).", "Our DFT code, r²SCAN+rVV10+SOC single point with density of states (11 atoms, 75 k-points, 600-point k-mesh for the density of states): 62 s on 16 vCPUs (AMD EPYC).", "Together these used 34 vCPU-minutes and 6 s of an H100."]}}